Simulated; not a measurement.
{"formula": "YCo2Si2", "space_group": "I4/mmm", "property": "plasma frequency and Fermi velocity", "method": {"name": "r²SCAN", "program": "The DFT code and BoltzTraP2 26.3.1", "known_error": "In our tests on 28 metals, its plasma frequencies missed the measured ones by 13% in the median and were mostly too high, most of all in the magnets Fe and FeSn, at 1.7 and 2.6 times the measured."}, "notes": ["BoltzTraP2 interpolated the bands from 625 irreducible k-points. The sums over the Fermi surface are at 300 K, without spin–orbit coupling. The plasma frequency is Drude's, unscreened. All electrons are taken to have one mean free path λ, which isn't calculated. Correlations that make electrons heavier are left out."], "structure": {"cell": {"a": 3.851, "c": 9.734}, "sites": [["Y", "2a", 0, 0, 0], ["Co", "4d", 0, 0.5, 0.25], ["Si", "4e", 0, 0, 0.3703]], "relaxed_in": "r²SCAN", "starting_structure": "a calculated one from the Materials Project"}, "values": {"plasma_frequency_eV": 4.08, "rms_fermi_velocity_1e5_m_per_s": 4.68, "resistivity_times_mean_free_path_1e-16_ohm_m2": 14.9, "lowest_plasma_frequency_eV": 3.47, "highest_plasma_frequency_eV": 5.08, "resistivity_times_mean_free_path_along_best_axis_1e-16_ohm_m2": 10.8, "resistivity_times_mean_free_path_along_worst_axis_1e-16_ohm_m2": 18.3}, "ground_state": {"method": "r²SCAN", "program": "dft", "energy_above_hull_meV_per_atom": 0, "magnetic_order": "none"}, "notes_on_the_results": {"notes": ["The plasma frequency is 3.47 eV in the ab plane and 5.08 along c, with a root mean square of 4.08.", "The resistivity times λ is 18.3 × 10⁻¹⁶ Ω m² in the ab plane and 10.8 along c, with a harmonic mean of 14.9."]}, "run_times": {"this_property": ["r²SCAN single point with band energies, 4 runs (5 atoms, 576 k-points): from 6 s (bands at 100 k-points) to 12 s (bands at 264 k-points) on 4 vCPUs, summing to 37 s.", "r²SCAN single point with band energies (5 atoms, 576 k-points, bands at 625 k-points): 8 s on 16 vCPUs (AMD EPYC).", "BoltzTraP2, band interpolation and Boltzmann transport, 3 runs (5 atoms, 6 bands): from 6 s (100 irreducible k-points) to 7 s (625 irreducible k-points) on 4 vCPUs (Intel Xeon), summing to 19 s.", "Together these used 5.9 vCPU-minutes."]}}